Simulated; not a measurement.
{"formula": "La4As2Cl3", "space_group": "P-3m1", "property": "Bader charges", "method": {"name": "r²SCAN+rVV10, with Bader's analysis of the density", "program": "our DFT code", "known_error": "In our tests on over 100 crystals, our DFT code's and VASP's mean charges of an element differed by 0.01 e in the median, and by about 0.3 e at most, in perchlorates, where our DFT code's match a calculation with all the electrons."}, "notes": ["Sites are numbered by element in the order of the structure's list, and are given only where an element's atoms differ by 0.05 e or more.", "A Bader charge is not an oxidation state: in a salt it's usually smaller, and in an alloy it also counts how the atoms share the space.", "Our own script averages the atoms' charges, and gives any maximum of the density on a bond between two like atoms of a non-metal or metalloid to those atoms.", "Electrons between the atoms, as in an electride, count as an atom's unless the density has a maximum there."], "structure": {"cell": {"a": 4.291, "c": 16.136}, "sites": [["La", "2c", 0, 0, 0.3156], ["La", "2d", "1/3", "2/3", 0.108], ["As", "2d", "1/3", "2/3", 0.7878], ["Cl", "1a", 0, 0, 0], ["Cl", "2d", "1/3", "2/3", 0.416]], "relaxed_in": "r²SCAN+rVV10", "starting_structure": "a calculated one from the Alexandria database"}, "values": {"mean_charges_e": {"La": 1.58, "As": -1.85, "Cl": -0.87}, "charges_of_unlike_sites_e": {"La1": 1.71, "La2": 1.44, "Cl1": -1.04, "Cl2": -0.79}, "mean_basin_volumes_Å3": {"La": 23.8, "As": 34.0, "Cl": 31.2}}, "ground_state": {"method": "r²SCAN+rVV10", "program": "our DFT code", "energy_above_hull_meV_per_atom": 4, "magnetic_order": "none"}, "run_times": {"this_property": ["Our DFT code, r²SCAN+rVV10 single point with Bader charges (9 atoms, 441 k-points): 5 s on 16 vCPUs (AMD EPYC)."]}}